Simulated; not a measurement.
{"formula": "Cu2MgSiSeS3", "space_group": "Cm", "property": "surface energy and band edges", "of": {"face": "(1 1 1)", "terminations": ["half a plane of Cu, with S at 0.42 Å beneath it as cut", "half a plane of Cu, with S at 0.32 Å beneath it as cut"]}, "method": {"name": "r²SCAN on a slab", "program": "dft"}, "notes": ["The cut leaves half of one plane on each side, and a face that ends in a whole plane can have very different values.", "The cut breaks 6.6 Cu–S (2.29 Å), 1.9 Mg–S (2.47 Å), 1.9 Si–Se (2.28 Å) and 0.9 Cu–Se (2.44 Å) bonds per nm², for the two new faces together.", "The slab's two sides differ, so its energy and stress are their means, and any pair of numbers is in the order of the terminations.", "The slab is bare and stoichiometric. A learned potential (PET-OMat) chose its cut.", "The remaining notes are on the crystal's structure and ground state.", "r²SCAN puts Cu's and Ag's filled d levels too high, so such a compound's gap is typically 0.6 to 1.1 eV too narrow, and can close."], "caution": "Some of these results are doubtful; see the notes after them.", "structure": {"cell": {"a": 7.73, "b": 7.718, "c": 6.441, "beta": 126.28}, "sites": [["Cu", "4b", 0, 0.236, 0], ["Mg", "2a", 0.4921, 0, 0.4727], ["Si", "2a", 0.9837, 0, 0.4826], ["Se", "2a", 0.3494, 0, 0.746], ["S", "2a", 0.8867, 0, 0.7336], ["S", "4b", 0.3639, 0.2769, 0.234]], "relaxed_in": "r²SCAN", "starting_structure": "a calculated one from the Open Quantum Materials Database", "slab": {"atoms": 96, "thickness_A": 17.6, "surface_cell": {"a": 10.04, "b": 10.92, "gamma": 74.4}}}, "values": {"mean_surface_energy_J_per_m2": null, "ionisation_energy_eV": null, "electron_affinity_eV": null}, "ground_state": {"method": "r²SCAN", "program": "dft", "energy_above_hull_meV_per_atom": 15, "magnetic_order": "none"}, "notes_on_the_results": {"notes": ["As cut, the slab has an electric field inside, from a polar cut or from charge that passes between its sides, and it wasn't relaxed. Another termination of this face needn't have one. Such a field tilts a slab's levels, and makes its energy depend on its thickness. So its figures are unreliable, and none is given as a value."], "on_the_method": {"known_error": "None applies, since it gives no value."}}, "run_times": {"this_property": ["The learned potential PET-OMat, first guess at the structure, which DFT may not use (8 atoms): 9 s on 4 vCPUs (AMD EPYC).", "The learned potential PET-OMat, screening and relaxations of candidate slabs, 3 runs (at most 128 atoms): from 76 s (1 face) to 4.8 min (14 faces) on 16 vCPUs (AMD EPYC), summing to 7.6 min.", "r²SCAN single point, 15 runs: from 15 s (24 atoms, 16 k-points, cell with vacuum) to 5.2 min (96 atoms, 30 k-points, cell with vacuum) on 16 vCPUs (AMD EPYC), summing to 18 min.", "r²SCAN single point, 8 runs: from 11 s (8 atoms, 80 k-points) to 51 s (32 atoms, 6 k-points, cell with vacuum) on 4 vCPUs (AMD EPYC), summing to 3.4 min.", "r²SCAN relaxation in a fixed cell, 6 runs (cell with vacuum): from 22 s (24 atoms, 9 k-points, 5 steps) to 44 s (48 atoms, 6 k-points, 7 steps) on 16 vCPUs (AMD EPYC), summing to 3.0 min.", "r²SCAN single point with band energies, 3 runs (cell with vacuum): from 81 s (32 atoms, 16 k-points, bands at 38 k-points) to 1.7 min (48 atoms, 8 k-points, bands at 22 k-points) on 16 vCPUs (AMD EPYC), summing to 4.5 min.", "r²SCAN single point with band energies, 2 runs (8 atoms, bands at 1 k-point): 9 s (60 k-points) and 9 s (48 k-points) on 4 vCPUs (AMD EPYC).", "HSE06 single point with band energies (8 atoms, 60 k-points, bands at 3 k-points): 20 s on 16 vCPUs (AMD EPYC).", "HSE06 single point, 3 runs (cell with vacuum): from 6.8 min (24 atoms, 9 k-points) to 11 min (32 atoms, 6 k-points) on 16 vCPUs (AMD EPYC), summing to 28 min.", "Together these used 17 vCPU-hours.", "These runs were for 5 cuts of its faces together."]}}